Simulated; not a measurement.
{"formula": "La4N2Se3", "space_group": "C2/c", "property": "point defect", "of": {"defect": "N on Se's site", "site": ["Se", "4e", 0, 0.4031, 0.25]}, "method": {"name": "r²SCAN+rVV10 supercell at one k-point, searched from several starting structures in PBEsol, relaxed in VASP, given its energies by single points in our DFT code, corrected for its size, and set against HSE06's band edges", "program": "VASP 6.6.1 for the supercells' structures, with our DFT code for their energies, our DFT code for the band edges and the permittivity, and pydefect 0.10.1 for the correction", "known_error": "This sort of defect wasn't checked systematically, but donors' levels deeper than 0.1 eV were 0.4 eV from measured ones on average, and anion vacancies' 0.6 eV; formation energies were 0.5 eV off for Schottky and Frenkel pairs, nearly all in halides, and a like calculation of neutral oxygen vacancies was 0.8 eV off. All those tests but the oxygen vacancies' had VASP's energies for the supercells, and not our DFT code's. The cells weren't relaxed again in our DFT code, which would usually change the energies only slightly. A capture's relaxation and emission peak are more sensitive to that."}, "notes": ["Charges from +3 to −1 were calculated, in a supercell of 54 atoms whose images lie 10.3 Å apart. There, at one mean-value k-point, away from Γ, VASP relaxed 19 defect structures with PBEsol, and then, with r²SCAN+rVV10, the best at each charge that the defect held. A relaxation stops, often at its first step in the second functional, once it is predicted to gain under 4 meV more in the first or 8 meV in the second, and that gain is counted. One that runs out of steps may have up to 50 meV left. The size correction (after Kumagai and Oba) uses a static permittivity of 15 to 23 by axis. Of two sites it is on the one that is lowest at a charge of −1, by 0.18 eV in PBEsol. Its other charges were started only there, and on another site its levels may differ.", "Only the nearest neighbours are listed, so longer bonds may be left out.", "The remaining notes are on the crystal's structure and ground state.", "The gap in r²SCAN+rVV10 is typically 20 to 30% too narrow, by our tests."], "caution": "Some of these results are doubtful; see the notes after them.", "structure": {"cell": {"a": 13.347, "b": 10.342, "c": 6.57, "beta": 89.96}, "sites": [["La", "8f", 0.1255, 0.1816, 0.0295], ["La", "8f", 0.1647, 0.422, 0.5741], ["N", "8f", 0.2058, 0.3745, 0.9164], ["Se", "4e", 0, 0.4031, 0.25], ["Se", "8f", 0.1162, 0.1308, 0.5356]], "relaxed_in": "r²SCAN+rVV10", "starting_structure": "a calculated one from the Materials Project"}, "values": {"host_band_gap_eV": 2.39, "stable_charges": [3, 1, -1], "transition_levels": [{"charges": "+3/+1", "above_valence_band_eV": null, "below_conduction_band_eV": null}, {"charges": "+1/-1", "above_valence_band_eV": null, "below_conduction_band_eV": null}], "formation_energy_with_fermi_level_at_valence_band_top_eV": {"+3": null, "+2": null, "+1": null, "0": 2.21, "-1": 2.91}, "formation_energy_with_fermi_level_in_mid_gap_eV": 1.71, "growth_for_these_energies": {"favours_the_defect": "most", "chemical_potentials_from_elements_at_0_K_eV": {"N": -1.03, "Se": -2.92}, "in_equilibrium_with": ["N₂ gas at 1000 K and 1 bar", "solid LaN from our own calculations"]}, "opposite_growth": {"chemical_potentials_from_elements_at_0_K_eV": {"N": -2.04, "Se": -2.85}, "in_equilibrium_with": ["solid La₃NSe₃ (structure by analogy)", "solid LaSe from the Materials Project"], "adds_to_formation_energy_eV": 1.08}, "capture_of_a_carrier": {"charge_before": 0, "captures": "electron", "zero_phonon_line_eV": 1.69, "relaxation_energy_eV": 0.66, "mean_phonon_energy_meV": 30, "huang_rhys_factor": 22.1, "classical_barrier_to_nonradiative_capture_eV": 0.4, "emission_peak_if_radiative_eV": 1.03, "emission_width_at_300_K_eV": 0.46}}, "ground_state": {"method": "r²SCAN+rVV10", "program": "our DFT code", "energy_above_hull_meV_per_atom": 0, "magnetic_order": "none"}, "notes_on_the_results": {"notes": ["Aligned by the mean electrostatic potential, HSE06's valence-band top lies 0.33 eV below r²SCAN+rVV10's, and its conduction-band bottom 0.18 eV above r²SCAN+rVV10's, whose gap is 1.88 eV with the supercell's settings. Unless it is said below, a deep level stays put while those edges move, so its depth changes by that edge's shift.", "The formation energies and levels are from single points in our DFT code with r²SCAN+rVV10, at the same k-point, on the structures that VASP relaxed: the perfect cell's and the defect's at charges of +3, +2, +1, 0 and −1, and also as the trapped hole distorts it. The elements' energies are our DFT code's too, as the chemical potentials are. The structures, the spins, the orbitals that decide which states count and the relaxation that follows a capture are VASP's. So are r²SCAN's own gap and band edges above.", "At a charge of −1, it has 4 La at 2.37 to 3.15 Å, 2 N at 3.51 to 3.54 Å and 1 Se at 3.91 Å, where Se had 6 La at 3.07 to 3.19 Å, 2 N at 3.53 Å and 2 Se at 3.72 Å (of which 2 La are now 3.52 to 3.61 Å away and 1 Se is now 4.11 Å away), and lies 0.5 Å off the site. At a charge of +1, it has 2 Se at 1.95 to 3.72 Å, 3 La at 2.44 to 2.63 Å and 1 N at 3.69 Å, where Se had 6 La at 3.07 to 3.19 Å, 2 N at 3.53 Å and 2 Se at 3.72 Å (of which 3 La are now 4.15 to 4.53 Å away and 1 N is now 3.85 Å away), and lies 1.8 Å off the site. At a charge of +3, it has 3 La at 2.32 to 2.54 Å, 1 N at 3.09 Å and 1 Se at 3.59 Å, where Se had 6 La at 3.07 to 3.19 Å, 2 N at 3.53 Å and 2 Se at 3.72 Å (of which 3 La are now 3.43 to 3.89 Å away, 1 N is now 4.23 Å away and 1 Se is now 4.04 Å away), and lies 0.9 Å off the site, and 2 N atoms have moved 0.9 to 1.0 Å off their sites, and two N have formed a bond of 1.27 Å.", "At a charge of 0 the defect can capture an electron from the conduction-band bottom, which frees 1.69 eV. The atoms then move, by 4.6 amu^½ Å in mass-weighted distance, and give 0.66 eV to phonons, so the emission peaks at 1.03 eV. Of that relaxation, 0.17 eV is the correction for the cell's size, mostly for the ions' polarisation beyond it. The motion and its forces are only those within the cell. By the forces that set off that motion, the phonons' mean energy is 30 meV, and so the Huang–Rhys factor is 22. That makes the band 0.33 eV wide at half its height in the cold, and 0.46 eV at 300 K. The two states' parabolas cross 0.40 eV up, which is the classical barrier to capture without light. Any error in HSE06's gap passes into these energies. This capture is at the level (0/−1), 0.70 eV above the valence-band top and 1.69 eV below the conduction-band bottom. That isn't among the levels above, since the state at a charge of 0 didn't come out stable. In that state, with one unpaired electron and 78% of the atoms' spin on one N, it has 5 La at 2.50 to 3.26 Å, 2 N at 3.36 to 3.56 Å and 1 Se at 3.86 Å, where Se had 6 La at 3.07 to 3.19 Å, 2 N at 3.53 Å and 2 Se at 3.72 Å (of which 1 La is now 3.61 Å away and 1 Se is now 3.93 Å away), and lies 0.4 Å off the site. Stiff modes rule the phonons' mean energy, so the Huang–Rhys factor is a lower bound. In our tests in GaN, this method's emission peaks were 0.15 to 0.9 eV too low.", "Much of the conduction-band bottom lies on La, whose 4f levels r²SCAN+rVV10 misplaces, so the defect's levels are less sure than usual.", "N₂ is taken as no richer than at 1000 K and 1 bar, and all else is at 0 K. With the Fermi level near enough to the valence-band top its energy is below zero, so it would form until it had pushed the Fermi level back.", "Another form of this crystal is 2 meV per atom lower, so this one may be unstable to a distortion that this supercell can't hold.", "With two or more holes, this defect may have a lower structure than the search found, since the atoms around it can then bond or move in more ways than were tried. So the values that this is likeliest to change aren't given, and the others are for the structures that were found."]}, "run_times": {"this_property": ["Our DFT code, r²SCAN single point (18 atoms, 24 k-points): 17 s on 4 vCPUs (AMD EPYC).", "Our DFT code, r²SCAN single point (18 atoms, 90 k-points): 15 s on 16 vCPUs (AMD EPYC).", "Our DFT code, r²SCAN single point with band energies, 3 runs (18 atoms, 24 k-points): from 12 s (bands at 63 k-points) to 19 s (bands at 66 k-points) on 16 vCPUs, summing to 46 s.", "Our DFT code, r²SCAN single point with band energies (18 atoms, 24 k-points, bands at 15 k-points): 21 s on 4 vCPUs (AMD EPYC).", "Our DFT code, HSE06 single point with band energies (18 atoms, 36 k-points, bands at 5 k-points): 4.5 min on 32 vCPUs (AMD EPYC).", "Our DFT code, r²SCAN single point with band energies (18 atoms, 50 k-points, bands at 4 k-points): 31 s on 4 vCPUs (AMD EPYC).", "Our DFT code, r²SCAN DFPT Γ-point phonons, permittivity and Born charges with their ground state (18 atoms, 32 k-points, further k-points of its own for the field's response): 83 s on 16 vCPUs (AMD EPYC).", "pydefect, finite-size charge corrections, 32 runs: 2 to 5 s each on 4 vCPUs, summing to 89 s.", "Our DFT code, r²SCAN+rVV10 single point, 7 runs (54 atoms, 1 k-point): from 32 s (charged cell) to 6.2 min (spin-polarised) on 4 vCPUs (Intel Xeon), summing to 14 min.", "Our DFT code, r²SCAN+rVV10 single point with band energies, 2 runs (18 atoms, 50 k-points): 67 s (bands at 4 k-points) and 71 s (bands at 13 k-points) on 4 vCPUs (Intel Xeon).", "Its runs, timed or not, include those on the perfect crystal, and any on an element, but not those behind its hull of competing phases."]}}